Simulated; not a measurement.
{"material": "amorphous Ge₄₆In₁₆Se₃₈", "family": "infrared chalcogenide glasses", "design": {"base": "Ge", "second": "In", "second_percent": 16, "third": "Se", "third_percent": 38, "fourth": null, "fourth_percent": 0}, "nominal_atomic_percent": {"Ge": 46.0, "In": 16.0, "Se": 38.0}, "method": "One cell of this glass, which learned potentials quenched from the melt and DFT then relaxed. One cell's values scatter about the glass's. The melts were cooled under a load, which was chosen to bring six trial glasses near their measured densities. So fast a quench leaves more disorder than a real glass has, and the composition may really crystallise or unmix. VASP then calculated the cells in r²SCAN+rVV10 at one k-point, without spin. A cell counts as relaxed if no force is over 0.15 eV/Å. A learned potential proposes how the ions follow a strain or a field, and directions in which it slides are pinned. That can leave one cell's modulus a fifth too high. The moduli are Voigt's averages, an upper bound. Neighbours are counted within 0.4 Å of the sum of their covalent radii but not across four-membered rings, and their means are over the atoms. The mean bond length averages each kind of bond's median. The formation energy is from the elements' crystals and molecules, whose runs had their own cutoff and k-meshes, with no correction. The electrons' responses are plain r²SCAN's. The spectrum is of independent electrons on a finer mesh, with the empty bands raised by HSE06's shift. Tauc's line is fitted where α is 100,000 to 400,000 per cm. The index is at 1550 nm, from that spectrum alone. The index leaves out the defects' absorption, below the Tauc gap or under 0.25 eV in r²SCAN. A nearly gapless cell's index can be a fifth from the others'.", "check_against_measurements": {"summary": "Against measurements on chalcogenide films and glasses, this method's mean error, and its root-mean-square error in a change, were: density 3% low and 4% (32 cases, and 1 with no value); Young's modulus 14% low and 20% (32 cases); index 7% high and 11% (18 cases); dielectric constant κ 4% high and 24% (8 cases, and 2 with no value); Tauc gap 22% low and 29% (27 cases). Over amorphous materials of all sorts, they were 1% high and 2% for 50 bond lengths, and 1% high and 13% for 53 coordination numbers. Between like materials the Tauc gap did no better than predicting no change. There were too few cases to judge dielectric constant κ. No formation energy or thermal conductivity was compared.", "properties": {"density": {"bar": "met", "least_change_taken_as_resolved": "10%"}, "Young's modulus": {"bar": "missed, with an error in a change of 20%, against a bar of 13% and 44% for predicting no change", "least_change_taken_as_resolved": "22%"}, "refractive index": {"bar": "missed, with an error in a change of 11%, against a bar of 3.5% and 22% for predicting no change", "least_change_taken_as_resolved": "13%"}, "mean bond length": {"bar": "missed, with an error in a change of 2.7% among films, against a bar of 2% and 22% for predicting no change", "least_change_taken_as_resolved": "4%"}, "mean coordination number": {"bar": "missed, with an error in a change of 13% (15% among films), against a bar of 10% and 69% for predicting no change", "least_change_taken_as_resolved": "17%"}}, "failed": {"Tauc gap, between like materials": "an error in a change of 29%, against a bar of 9% and 24% for predicting no change"}}, "atoms_in_the_cell": {"Ge": 46, "In": 16, "Se": 38}, "density_g_per_cm3": 5.217, "youngs_modulus_gpa": 44.31, "mean_coordination": 3.38, "mean_bond_length_angstrom": 2.558, "formation_energy_ev_per_atom": -0.156, "bulk_modulus_gpa": 34.134, "shear_modulus_gpa": 17.26, "failures": [], "structure_from_the_learned_potential": {"cubic_cell_side_angstrom": 13.782, "positions_angstrom": {"Ge": [[8.082, 12.231, 7.32], [11.514, 9.009, 11.7], [13.348, 0.563, 2.067], [6.825, 3.746, 2.495], [2.522, 10.536, 6.044], [12.191, 12.057, 2.488], [11.78, 2.799, 4.771], [10.145, 4.15, 3.444], [4.882, 12.844, 13.172], [7.887, 13.247, 1.59], [9.954, 11.952, 0.853], [9.543, 11.321, 5.625], [3.699, 12.217, 7.357], [3.674, 12.666, 1.505], [8.851, 5.409, 5.229], [4.478, 8.816, 11.902], [9.131, 3.033, 1.418], [11.694, 1.943, 0.735], [10.56, 13.035, 4.168], [8.599, 10.85, 12.775], [2.891, 11.474, 9.534], [12.375, 4.133, 6.745], [3.086, 13.069, 11.509], [4.097, 6.555, 1.715], [7.988, 10.649, 9.198], [4.743, 6.638, 13.075], [12.469, 8.76, 6.135], [6.055, 10.715, 12.7], [5.778, 12.741, 2.822], [3.537, 10.225, 1.207], [5.382, 7.398, 6.05], [5.905, 2.986, 4.697], [1.809, 0.512, 0.93], [5.619, 0.536, 4.704], [6.64, 0.805, 13.591], [7.885, 7.61, 5.979], [2.988, 8.513, 2.814], [3.11, 0.738, 6.936], [8.204, 9.586, 4.503], [13.297, 10.163, 4.056], [0.742, 9.503, 7.47], [6.01, 10.8, 4.362], [5.904, 12.394, 6.284], [12.132, 3.7, 9.246], [3.67, 9.088, 9.562], [4.187, 9.186, 4.834]], "In": [[9.223, 3.773, 8.856], [0.451, 1.769, 11.217], [0.406, 5.315, 3.38], [13.271, 10.381, 0.053], [2.147, 4.074, 7.587], [9.809, 0.472, 10.764], [13.482, 12.858, 6.789], [7.292, 6.231, 12.579], [10.335, 7.365, 1.129], [5.088, 5.622, 9.084], [4.384, 4.844, 5.913], [2.644, 2.991, 13.698], [1.048, 6.965, 11.264], [8.973, 8.08, 8.571], [6.351, 0.567, 9.469], [11.487, 5.243, 11.675]], "Se": [[9.094, 8.508, 12.518], [11.057, 13.765, 13.116], [4.855, 2.088, 7.972], [9.731, 11.547, 10.692], [6.232, 6.135, 2.756], [3.08, 1.64, 11.002], [11.173, 10.595, 7.198], [0.513, 11.055, 9.34], [0.382, 5.61, 6.073], [11.464, 7.665, 9.683], [12.51, 7.355, 13.383], [12.202, 1.196, 9.622], [1.037, 1.608, 7.562], [9.354, 5.15, 13.768], [2.034, 7.684, 8.469], [2.721, 4.616, 2.267], [3.246, 1.002, 4.594], [5.398, 2.697, 0.744], [11.613, 6.025, 3.131], [8.682, 0.623, 8.207], [5.595, 8.609, 8.218], [11.204, 0.8, 5.907], [5.828, 9.523, 1.119], [0.101, 2.387, 3.712], [13.437, 3.258, 13.246], [7.794, 5.94, 9.981], [7.599, 1.835, 11.552], [6.039, 11.802, 10.167], [7.5, 3.794, 6.391], [0.607, 8.197, 2.769], [0.939, 13.134, 12.71], [2.438, 9.671, 12.897], [3.412, 5.082, 11.864], [10.543, 5.707, 6.937], [1.387, 11.676, 4.255], [0.681, 4.317, 9.89], [9.363, 9.478, 2.373], [8.857, 0.797, 3.343]]}}, "structure_relaxed_by_dft": {"cubic_cell_side_angstrom": 13.757, "positions_angstrom": {"Ge": [[7.934, 12.098, 7.445], [11.654, 8.88, 11.744], [13.236, 0.423, 2.246], [6.737, 3.681, 2.437], [2.441, 10.486, 6.02], [12.055, 11.886, 2.472], [11.706, 2.804, 4.763], [10.108, 4.122, 3.391], [4.859, 12.824, 13.15], [7.759, 13.243, 1.559], [9.821, 11.964, 0.826], [9.397, 11.305, 5.674], [3.598, 12.216, 7.34], [3.638, 12.556, 1.512], [8.755, 5.33, 5.104], [4.592, 8.913, 11.81], [9.107, 2.969, 1.374], [11.806, 1.944, 0.761], [10.434, 12.935, 4.153], [8.612, 10.865, 12.657], [2.834, 11.46, 9.542], [12.242, 4.156, 6.753], [3.053, 13.052, 11.515], [4.101, 6.464, 1.603], [7.654, 10.479, 9.328], [4.822, 6.725, 12.933], [12.364, 8.652, 6.177], [6.109, 10.751, 12.675], [5.702, 12.758, 2.857], [3.555, 10.145, 1.181], [5.332, 7.353, 5.892], [5.827, 3.058, 4.727], [1.699, 0.285, 1.102], [5.513, 0.602, 4.735], [6.565, 0.88, 13.57], [7.852, 7.542, 5.979], [3.014, 8.412, 2.746], [3.035, 0.793, 6.96], [8.143, 9.528, 4.507], [13.165, 9.931, 4.02], [0.712, 9.398, 7.472], [5.95, 10.79, 4.347], [5.816, 12.38, 6.275], [11.914, 3.773, 9.291], [3.745, 9.11, 9.498], [4.13, 9.173, 4.785]], "In": [[9.025, 3.727, 8.831], [0.546, 1.984, 11.083], [0.417, 5.279, 3.335], [13.304, 10.578, 13.671], [1.967, 4.2, 7.445], [9.793, 0.395, 10.761], [13.59, 12.819, 6.737], [7.371, 6.289, 12.537], [10.325, 7.386, 1.191], [5.353, 5.609, 9.051], [4.465, 4.796, 6.326], [2.618, 2.626, 0.176], [1.043, 7.029, 11.246], [9.341, 8.26, 8.556], [6.344, 0.826, 9.494], [11.649, 5.096, 11.894]], "Se": [[9.16, 8.522, 12.514], [11.038, 13.735, 13.125], [4.733, 2.237, 7.989], [9.67, 11.464, 10.568], [6.237, 6.083, 2.655], [3.192, 1.696, 11.137], [11.257, 10.753, 7.079], [0.458, 10.954, 9.349], [0.224, 5.711, 6.019], [11.792, 7.452, 9.819], [12.555, 7.307, 13.504], [12.157, 1.264, 9.696], [0.977, 1.709, 7.595], [9.333, 5.152, 0.065], [2.07, 7.652, 8.53], [2.778, 4.546, 2.239], [3.119, 0.942, 4.588], [5.417, 2.973, 0.437], [11.591, 6.005, 3.157], [8.645, 0.546, 8.207], [5.637, 8.525, 8.109], [11.271, 0.707, 5.83], [5.881, 9.518, 1.093], [0.086, 2.496, 3.709], [13.719, 3.287, 13.322], [7.912, 6.024, 9.986], [7.667, 1.897, 11.606], [5.892, 12.126, 10.174], [7.85, 3.315, 6.07], [0.669, 8.019, 2.697], [0.885, 13.174, 12.646], [2.491, 9.638, 12.805], [3.691, 5.373, 11.341], [10.336, 5.673, 6.94], [1.233, 11.518, 4.209], [0.577, 4.449, 9.798], [9.444, 9.533, 2.458], [8.75, 0.752, 3.364]]}}, "run_times": ["melt and quench on a learned NEP in LAMMPS, and an anneal on PET-MAD-S 1.6, 6 runs (100 atoms): 1,001 to 1,345 s each on 4 vCPUs (AMD EPYC).", "r²SCAN+rVV10 relaxation in VASP, 6 runs (100 atoms): 680 to 1,356 s each on 16 vCPUs (AMD EPYC, Intel Xeon).", "r²SCAN response to a field in VASP, 3 runs (100 atoms): 1,535 to 3,421 s each on 16 vCPUs (AMD EPYC, Intel Xeon).", "r²SCAN+rVV10 force constants in VASP, 3 runs (100 atoms): 420 to 1,033 s each on 16 vCPUs (AMD EPYC, Intel Xeon).", "r²SCAN+rVV10 elastic constants in VASP, 6 runs (100 atoms): 622 to 1,126 s each on 16 vCPUs (AMD EPYC, Intel Xeon).", "HSE06 levels in VASP, 4 runs (100 atoms): 167 to 366 s each on 16 vCPUs (AMD EPYC, Intel Xeon).", "r²SCAN optical spectrum in VASP, 4 runs (100 atoms): 287 to 671 s each on 16 vCPUs (AMD EPYC, Intel Xeon).", "r²SCAN response to a field in VASP, with no result: 55 s on 16 vCPUs (Intel Xeon)."]}